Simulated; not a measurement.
{"material": "amorphous Hf₀.₈Si₀.₂O₂ on InGaAs₂", "family": "amorphous insulators on silicon, germanium and other cubic channels", "design": {"channel": "InGaAs2", "host": "Hf", "guest": "Si", "share": 0.2, "nitrogen": 0}, "what": "one cell of amorphous Hf₀.₈Si₀.₂O₂", "formula": "Hf28O70Si7", "method": "Quenched from the melt with the learned potential PET-MAD, which also gave the vibrations, and relaxed with its cell in r²SCAN (our DFT code). The gap with vibrations is from one snapshot, so its difference from the gap at rest is noisy. A gap is at Γ. It passes over one filled level for every 20 anions, and up to as many empty ones that are spread over fewer than ten atoms. The optical permittivity is from r²SCAN in VASP.", "check_against_measurements": {"summary": "This method failed its check, against internal photoemission from one group on 12 channels and photoemission from seven groups on silicon. Between channels, a change in the insulator's conduction edge over the channel's valence edge was 0.68 eV off (root mean square), where 0.5 was allowed and predicting no change gives 0.70. A change of insulator was 0.69 eV off for electrons, against 0.64, and 0.87 for holes, against 0.92. Without silica, both were about twice as far off as predicting no change. Against internal photoemission, the conduction edges of insulators other than silica lay 0.5 eV too low on silicon, on average, and 0.5 eV too high on germanium. Barriers for holes were 0.7 eV too high on average, and Al₂O₃'s and HfO₂'s on silicon 0.9 to 2.3 eV too high. Nine of the alloy channels weren't compared, SiGe among them. The channel's gap, which the barrier for electrons subtracts, is unchecked, as are the density, the permittivity and the bonds.", "properties": {}}, "caveats": ["By our own rule, a cell is partly crystallised if its cations' strongest Bragg peak is over half a perfect crystal's. Glassy ones have 0.15 to 0.4 of it, and some lie between.", "The hybrid's gaps of these glasses can miss those of real films by about 2 eV either way. Silica's is 9.9 eV against a measured 8.9 (Afanas'ev and Stesmans, 2000)."], "quench_ps": 13.8, "partly_crystallised": false, "density_g_cm3": 6.925, "optical_permittivity_zz": 3.405, "gap_ev": {"r2scan": 4.617, "hse06": 5.696, "dielectric_dependent_pbe0": 6.869, "dielectric_dependent_pbe0_with_vibrations": 6.538}, "cations": {"Hf": {"anions_around": 6.071, "median_bond_angstrom": 2.092}, "Si": {"anions_around": 4.0, "median_bond_angstrom": 1.62}}, "largest_force_left_ev_angstrom": 0.028, "structure_from_learned_potential": {"lattice_angstrom": [[11.621, 0.0, 0.0], [0.0, 11.621, 0.0], [0.0, 0.0, 11.621]], "sites_fractional": [["O", 0.262, 0.9444, 0.3551], ["Hf", 0.1135, 0.112, 0.7047], ["Hf", 0.0744, 0.5751, 0.9773], ["O", 0.2157, 0.6056, 0.6997], ["Hf", 0.1132, 0.7736, 0.7508], ["O", 0.161, 0.2405, 0.1081], ["O", 0.2749, 0.7775, 0.8319], ["Hf", 0.5585, 0.4096, 0.1923], ["O", 0.7617, 0.1875, 0.0363], ["O", 0.4271, 0.4814, 0.5529], ["Hf", 0.7757, 0.5773, 0.084], ["O", 0.2427, 0.8839, 0.5795], ["O", 0.939, 0.6401, 0.0729], ["Hf", 0.8434, 0.5221, 0.4051], ["O", 0.6511, 0.0492, 0.8852], ["O", 0.1477, 0.2553, 0.3383], ["O", 0.3751, 0.2702, 0.4205], ["O", 0.9451, 0.2712, 0.9303], ["O", 0.5039, 0.6845, 0.6774], ["Hf", 0.1106, 0.303, 0.9509], ["O", 0.3176, 0.1071, 0.2301], ["O", 0.5694, 0.3642, 0.0228], ["Hf", 0.3739, 0.6403, 0.7711], ["O", 0.4514, 0.7175, 0.3253], ["O", 0.9512, 0.0708, 0.677], ["O", 0.6681, 0.5785, 0.9338], ["O", 0.2931, 0.3283, 0.7261], ["Si", 0.2054, 0.8534, 0.4452], ["O", 0.7321, 0.9474, 0.7008], ["O", 0.8876, 0.9095, 0.1578], ["O", 0.8614, 0.8927, 0.4857], ["Hf", 0.917, 0.8152, 0.0279], ["Si", 0.3775, 0.3407, 0.8344], ["Si", 0.7233, 0.9402, 0.8434], ["O", 0.0628, 0.2961, 0.663], ["O", 0.1826, 0.4187, 0.5084], ["O", 0.6111, 0.8636, 0.5022], ["O", 0.9069, 0.1841, 0.4739], ["Si", 0.342, 0.9826, 0.6242], ["O", 0.2778, 0.0634, 0.7131], ["Hf", 0.3027, 0.7706, 0.0104], ["O", 0.0935, 0.8297, 0.0067], ["O", 0.3044, 0.314, 0.9506], ["O", 0.4373, 0.6758, 0.9295], ["O", 0.2257, 0.6196, 0.019], ["O", 0.1417, 0.1537, 0.8714], ["Hf", 0.2843, 0.1315, 0.4041], ["Hf", 0.0538, 0.2779, 0.4876], ["O", 0.2821, 0.7703, 0.1962], ["O", 0.5278, 0.4844, 0.3532], ["Hf", 0.3431, 0.4337, 0.4153], ["Hf", 0.83, 0.0335, 0.5725], ["O", 0.9125, 0.2182, 0.2275], ["O", 0.3984, 0.3556, 0.2033], ["Hf", 0.135, 0.9929, 0.9604], ["Si", 0.9621, 0.7929, 0.4902], ["O", 0.0081, 0.7726, 0.6193], ["Hf", 0.1736, 0.4348, 0.6806], ["O", 0.25, 0.725, 0.4202], ["O", 0.6344, 0.8276, 0.8509], ["Hf", 0.5835, 0.7368, 0.9987], ["Si", 0.317, 0.6844, 0.3039], ["O", 0.1126, 0.4492, 0.8542], ["O", 0.4988, 0.272, 0.8267], ["O", 0.2919, 0.5497, 0.2943], ["Hf", 0.5932, 0.1918, 0.9549], ["Hf", 0.8664, 0.0764, 0.1311], ["O", 0.017, 0.6808, 0.8515], ["O", 0.642, 0.4641, 0.6909], ["Hf", 0.5831, 0.8342, 0.6612], ["O", 0.8423, 0.9206, 0.9102], ["O", 0.7425, 0.3821, 0.4622], ["Hf", 0.6086, 0.6585, 0.3148], ["Hf", 0.6534, 0.9473, 0.3572], ["O", 0.466, 0.8314, 0.0821], ["Hf", 0.045, 0.3238, 0.2197], ["Hf", 0.3387, 0.2306, 0.112], ["Hf", 0.7684, 0.2168, 0.363], ["O", 0.7494, 0.7488, 0.0487], ["O", 0.0991, 0.9421, 0.7952], ["O", 0.5101, 0.9784, 0.2829], ["O", 0.9714, 0.4041, 0.367], ["Hf", 0.5996, 0.4712, 0.5291], ["O", 0.772, 0.5499, 0.258], ["O", 0.0151, 0.0628, 0.0511], ["Hf", 0.3685, 0.9376, 0.2054], ["O", 0.6875, 0.6059, 0.4695], ["O", 0.0685, 0.855, 0.423], ["O", 0.7548, 0.0663, 0.2672], ["O", 0.4471, 0.9205, 0.6896], ["Hf", 0.6071, 0.4425, 0.853], ["O", 0.5943, 0.5943, 0.1451], ["O", 0.3867, 0.0509, 0.5139], ["O", 0.4258, 0.4753, 0.8284], ["O", 0.6885, 0.7999, 0.2829], ["O", 0.151, 0.1363, 0.5253], ["O", 0.2825, 0.9537, 0.0429], ["O", 0.0579, 0.429, 0.0803], ["Si", 0.8184, 0.301, 0.9691], ["O", 0.7249, 0.3115, 0.8649], ["O", 0.6983, 0.0989, 0.4737], ["O", 0.6593, 0.2952, 0.256], ["O", 0.9238, 0.6684, 0.4393], ["O", 0.8159, 0.4163, 0.0459], ["O", 0.4664, 0.1388, 0.0479]]}, "structure_after_r2scan": {"lattice_angstrom": [[11.523, 0.027, 0.523], [0.027, 11.309, 0.052], [0.523, 0.052, 11.643]], "sites_fractional": [["O", 0.2751, 0.9482, 0.3465], ["Hf", 0.1006, 0.1016, 0.715], ["Hf", 0.0788, 0.5678, 0.9729], ["O", 0.2186, 0.5939, 0.7105], ["Hf", 0.129, 0.7727, 0.7354], ["O", 0.1999, 0.316, 0.1335], ["O", 0.2842, 0.7726, 0.8207], ["Hf", 0.5756, 0.4191, 0.2035], ["O", 0.7353, 0.1825, 0.0614], ["O", 0.4078, 0.4755, 0.5715], ["Hf", 0.7711, 0.5974, 0.0925], ["O", 0.2383, 0.8743, 0.5745], ["O", 0.9347, 0.6487, 0.0564], ["Hf", 0.8369, 0.538, 0.4138], ["O", 0.6694, 0.0218, 0.8915], ["O", 0.14, 0.2511, 0.3506], ["O", 0.3726, 0.269, 0.4334], ["O", 0.9269, 0.2622, 0.9894], ["O", 0.5136, 0.656, 0.6583], ["Hf", 0.1153, 0.2885, 0.986], ["O", 0.3206, 0.1293, 0.2288], ["O", 0.5333, 0.3403, 0.0397], ["Hf", 0.3768, 0.6246, 0.7719], ["O", 0.4451, 0.7234, 0.3219], ["O", 0.938, 0.0659, 0.6818], ["O", 0.6679, 0.5676, 0.9417], ["O", 0.3069, 0.2931, 0.7219], ["Si", 0.2059, 0.859, 0.4375], ["O", 0.7001, 0.9533, 0.675], ["O", 0.9339, 0.9669, 0.0329], ["O", 0.8581, 0.8917, 0.4964], ["Hf", 0.9241, 0.8056, 0.9563], ["Si", 0.382, 0.307, 0.8293], ["Si", 0.7165, 0.9154, 0.8101], ["O", 0.0649, 0.2925, 0.679], ["O", 0.1842, 0.4163, 0.516], ["O", 0.5958, 0.8397, 0.4599], ["O", 0.8982, 0.1969, 0.4873], ["Si", 0.3392, 0.9724, 0.6177], ["O", 0.2666, 0.0421, 0.7175], ["Hf", 0.2906, 0.7725, 0.0058], ["O", 0.1074, 0.8128, 0.0059], ["O", 0.3045, 0.2703, 0.947], ["O", 0.4406, 0.6619, 0.9228], ["O", 0.2298, 0.6062, 0.0105], ["O", 0.1153, 0.1486, 0.8784], ["Hf", 0.2808, 0.1334, 0.4046], ["Hf", 0.0515, 0.2832, 0.5051], ["O", 0.2877, 0.77, 0.1857], ["O", 0.5342, 0.4986, 0.37], ["Hf", 0.353, 0.436, 0.4135], ["Hf", 0.8277, 0.0437, 0.5694], ["O", 0.9082, 0.2569, 0.2411], ["O", 0.4145, 0.3674, 0.2357], ["Hf", 0.1159, 0.9945, 0.9819], ["Si", 0.9677, 0.7998, 0.4948], ["O", 0.0168, 0.7707, 0.6171], ["Hf", 0.1944, 0.4155, 0.6861], ["O", 0.2332, 0.7232, 0.411], ["O", 0.6225, 0.8055, 0.82], ["Hf", 0.5804, 0.734, 0.9832], ["Si", 0.3146, 0.6858, 0.2949], ["O", 0.1203, 0.4254, 0.8668], ["O", 0.5111, 0.2477, 0.8306], ["O", 0.2902, 0.5468, 0.2923], ["Hf", 0.5942, 0.1627, 0.9592], ["Hf", 0.8915, 0.1162, 0.1226], ["O", 0.0205, 0.6825, 0.8466], ["O", 0.6368, 0.4506, 0.7038], ["Hf", 0.5861, 0.8158, 0.6261], ["O", 0.8438, 0.8681, 0.8245], ["O", 0.7319, 0.3935, 0.4697], ["Hf", 0.609, 0.6852, 0.3324], ["Hf", 0.6595, 0.9608, 0.335], ["O", 0.4645, 0.8452, 0.0548], ["Hf", 0.0525, 0.3511, 0.2432], ["Hf", 0.3656, 0.2587, 0.1167], ["Hf", 0.7691, 0.2329, 0.3729], ["O", 0.7515, 0.7631, 0.0183], ["O", 0.0821, 0.9284, 0.8137], ["O", 0.5244, 0.9898, 0.256], ["O", 0.9771, 0.4234, 0.3921], ["Hf", 0.5833, 0.4921, 0.5538], ["O", 0.7737, 0.5678, 0.2677], ["O", 0.0693, 0.1315, 0.0976], ["Hf", 0.3815, 0.9617, 0.1783], ["O", 0.686, 0.6269, 0.4874], ["O", 0.0693, 0.879, 0.4242], ["O", 0.7951, 0.063, 0.2625], ["O", 0.4441, 0.8958, 0.6653], ["Hf", 0.5973, 0.4334, 0.8676], ["O", 0.5958, 0.611, 0.1568], ["O", 0.385, 0.0471, 0.5078], ["O", 0.4158, 0.4505, 0.834], ["O", 0.7053, 0.8106, 0.2576], ["O", 0.1443, 0.1313, 0.5355], ["O", 0.2693, 0.9604, 0.0397], ["O", 0.0322, 0.4352, 0.0887], ["Si", 0.7938, 0.3048, 0.002], ["O", 0.7256, 0.3115, 0.8862], ["O", 0.6949, 0.0946, 0.4645], ["O", 0.6512, 0.2904, 0.2747], ["O", 0.9314, 0.6777, 0.4383], ["O", 0.7616, 0.4173, 0.0836], ["O", 0.463, 0.1065, 0.0568]]}, "run_times": ["r²SCAN and HSE06 on the channel's crystal in our DFT code (8 atoms): 279 s on 16 vCPUs (AMD EPYC).", "melt, quench and vibrations of the glass with PET-MAD, 6 runs (105 atoms): 2,193 to 2,435 s each on 4 vCPUs (AMD EPYC).", "r²SCAN relaxation of the glass in our DFT code, 6 runs (105 atoms): 224 to 977 s each on 16 vCPUs (AMD EPYC, Intel Xeon).", "levels of the glass in our DFT code, once with HSE06 and twice with dielectric-dependent PBE0, 6 runs (105 atoms): 405 to 776 s each on 16 vCPUs (AMD EPYC, Intel Xeon).", "melt and quench of the insulator on the channel with PET-MAD, 10 runs (235 atoms): 498 to 1,116 s each on 16 vCPUs (AMD EPYC, Intel Xeon).", "r²SCAN relaxation of the stack in our DFT code, 10 runs (235 atoms): 388 to 716 s each on 16 vCPUs (Intel Xeon)."]}